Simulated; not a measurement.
{"formula": "CoCuSb2", "space_group": "P-3m1", "property": "magnetocrystalline anisotropy and orbital moments", "method": {"name": "r²SCAN with spin–orbit coupling, in the projected form, by second variation, summed by tetrahedra", "program": "dft", "known_error": "On 20 ferromagnetic metals in our tests, given their measured structures and orders, it had the measured easy direction for 16 and the anisotropy constant within a factor of two for 10, but another order can reverse its sign. r²SCAN has no unique form for spins that can tilt. On 60 random magnets with small cells, in the DFT code but with smearing, older PAW data and coarser k-meshes, the spin–orbit part in its multicollinear form, which we trust less, differed from the projected form's by a median of 21%, and had the other sign for 6. In the projected form, second variation came within 10% of self-consistent runs for 56 of the 58 of those that had both."}, "notes": ["The anisotropy is for 0 K, and includes the dipolar energy. We haven't tested the orbital moments against measurements.", "The remaining notes are on the crystal's structure and ground state.", "r²SCAN puts the magnetic metals Cr, Fe and Co too low in energy beside many of their compounds, so one that has been made can seem unstable, most of all where that element is among its competing phases."], "caution": "The crystal's structure or ground state is in some doubt; see the notes after the results.", "values": {"anisotropy_constant_MJ_per_m3": -0.1, "anisotropy_energy_meV_per_magnetic_atom": -0.046, "easy_plane_at_right_angles_to": "c", "direction_is_clear_of_the_k_point_error": true, "orbital_moments_μB": {"spins along c": {"Co": 0.011}, "spins along a": {"Co": 0.027}}}, "structure": {"cell": {"a": 4.003, "c": 5.143}, "sites": [["Co", "1a", 0, 0, 0], ["Cu", "1b", 0, 0, 0.5], ["Sb", "2d", "1/3", "2/3", 0.2203]], "relaxed_in": "r²SCAN", "starting_structure": "a calculated one, made by putting other elements into a structure from the Materials Project or the Crystallography Open Database and relaxing it with the learned potential PET-OMat"}, "ground_state": {"method": "r²SCAN", "program": "dft", "energy_above_hull_meV_per_atom": 91, "magnetic_order": "ferromagnetic", "kind_of_order_is_decided_in_this_method": false}, "notes_on_the_results": {"notes": ["Spin–orbit coupling is added to the collinear state by second variation. In r²SCAN the spin moments within atomic spheres are Co 0.22 μB.", "The spins lie in the plane at right angles to c. Along c they cost 0.046 meV per magnetic atom more, so K = −0.104 MJ/m³, to within about 0.017 from the k-points and how they are summed.", "In meV per magnetic atom, the energy along a less that along c is made of −0.051 from spin–orbit coupling in second variation with smearing, +0.005 from removing the smearing and +0.000 from the dipolar fields between the atoms (without a sample's shape). Half the change in each element's spin–orbit energy is Co −0.030, Cu +0.007, Sb −0.028. That splits what two elements cause together equally between them, and would add up to the first part if second order were exact.", "Orbital moments are means over a site's atoms, projected on orthogonalised (Löwdin) atomic orbitals, in second variation, and positive where parallel to the atom's spin.", "The dipolar part is summed over the spin density of the run without spin–orbit coupling. It leaves out each atom's field on itself, taking an atom to be all the points that lie nearest to it.", "In its projected form, r²SCAN sees the spin density only along the direction that is being tested, so a tilt of the spins away from that direction has no exchange field.", "The finest k-mesh has 3,888 points. The directions' energies are summed on it by tetrahedra, which have no smearing but converge more slowly with the k-mesh. The density, the spin and orbital moments and the elements' shares have a Gaussian smearing of 0.1 eV. The PAW data and the cutoff, of 561 eV, are the defaults of the DFT code.", "The remaining notes are on the crystal's structure and ground state.", "The magnetic order is undecided, since the lowest states are too close to rank with confidence. DFT often gives a metal weak moments that the real one lacks, so this one's may not be real."]}, "run_times": {"this_property": ["r²SCAN single point (4 atoms, 486 k-points, spin-polarised): 12 s on 4 vCPUs (Intel Xeon).", "NumPy and SciPy, dipolar sum over the spin density: 2 s on 4 vCPUs (Intel Xeon).", "r²SCAN single point with force-theorem magnetic anisotropy, continued from the converged state (4 atoms, 486 k-points, 3,888-point k-mesh for the non-self-consistent bands, spin-polarised): 70 s on 4 vCPUs (Intel Xeon).", "Together these used 5.6 vCPU-minutes."]}}